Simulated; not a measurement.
{"formula": "C16H13NO4S", "space_group": "P-1", "property": "relaxed structure and formation energy", "method": {"name": "r²SCAN+rVV10", "program": "dft", "known_error": "On molecular and organic crystals with hydrogen in our tests, none with a Hubbard U, it put 14 formation energies 0.1 eV per atom below their measured enthalpies, and made volumes 5% too small, on average. Its competing phases and elements may have used any of our builds. Put on one zero, their energies agreed within 0.13 meV per atom in nine of ten, but about one magnetic run in fifty ended in another state."}, "notes": ["The hull is built from a list of measured and predicted phases of these elements, in the same method. Most of those were relaxed by a learned potential and then loosely by DFT, which in a few left the potential's cell as it was.", "The formation energy leaves out zero-point energy, which matters with so much hydrogen, and in our tests those of compounds rich in N–H bonds lay 0.06 to 0.19 eV per atom below their measured enthalpies.", "The cohesive energy is relative to free atoms, and not to free molecules.", "An organic compound can lie far above the hull and still keep, since its bonds change only over high barriers.", "The groups are judged by their atoms' distances, and leave out bonds to metals.", "A label such as C1 counts that element's sites, in the structure's order.", "The formation energy is relative to graphite, H₂ molecules, O₂ molecules, N₂ molecules and orthorhombic S₈.", "Our list of phases has no other structure of this formula, so none was compared.", "In a crystal of molecules, the gap in r²SCAN+rVV10 was typically 35 to 45% narrower than by G₀W₀ in our tests."], "values": {"formation_energy_eV_per_atom": -0.21, "energy_above_hull_meV_per_atom": 225, "cohesive_energy_eV_per_atom": 5.15, "band_gap_eV": 2.76, "gap_is_direct": false, "least_direct_gap_eV": 2.87, "density_g_per_cm3": 1.56, "volume_Å3_per_atom": 9.59, "magnetic_order": "none", "covalent_groups_of_non_metals_per_formula_unit": {"C16H13NO4S": 1}, "dimensions_of_bonding": 0, "is_polar": false, "nearest_neighbours_Å": {"H–N": 1.02, "C–H": 1.08, "C–O": 1.21, "C–C": 1.36, "O–S": 1.43}, "neighbours": {"C1": "2 C at 1.39 and 1.40 Å and 1 N at 1.40 Å", "C2": "1 O at 1.36 Å and 2 C at 1.39 and 1.40 Å", "C3, C4, C7, C8, C10, C11, C13, C15 and C16": "1 H at 1.08 Å and 2 C at 1.36 to 1.44 Å (C–C–C 119 to 123°)", "C5": "2 O at 1.21 and 1.39 Å and 1 C at 1.44 Å", "C6 and C9": "3 C at 1.36 to 1.49 Å", "C12": "2 C at 1.39 Å (122° apart) and 1 S at 1.76 Å", "C14": "3 H at 1.09 Å and 1 C at 1.49 Å", "H1": "1 N at 1.02 Å, facing 1 O at 1.85 Å (N–H···O 169°)", "H2, H3, H4, H5, H6, H7, H8, H9, H10, H11, H12 and H13": "1 C at 1.08 to 1.09 Å", "O1": "2 C at 1.36 and 1.39 Å (122° apart)", "O2": "1 C at 1.21 Å", "O3 and O4": "1 S at 1.43 to 1.45 Å", "N": "1 H at 1.02 Å, 1 C at 1.40 Å and 1 S at 1.65 Å (C–N–S 123°)", "S": "2 O at 1.43 and 1.45 Å (119° apart), 1 N at 1.65 Å and 1 C at 1.76 Å"}, "lowest_mixture_of_other_formulas": [{"formula": "C", "share_of_atoms": 0.45}, {"formula": "H2O", "space_group": "R-3", "share_of_atoms": 0.343, "formation_energy_eV_per_atom": -1.067, "structure_is_from": "the Materials Project"}, {"formula": "(NH4)2S", "space_group": "Fm-3m", "share_of_atoms": 0.118, "formation_energy_eV_per_atom": -0.377, "structure_is_from": "OQMD"}, {"formula": "(NH4)2S5", "space_group": "P2_1/c", "share_of_atoms": 0.054, "formation_energy_eV_per_atom": -0.3, "structure_is_from": "the Materials Project"}, {"formula": "CH4", "space_group": "I-43m", "share_of_atoms": 0.036, "formation_energy_eV_per_atom": -0.258, "structure_is_from": "the Materials Project"}], "energy_above_that_mixture_meV_per_atom": 225}, "structure": {"cell": {"a": 7.878, "b": 8.075, "c": 11.29, "alpha": 81.64, "beta": 86.56, "gamma": 70.79}, "sites": [["C", "2i", 0.0279, 0.0933, 0.2774], ["C", "2i", 0.0237, 0.7769, 0.541], ["C", "2i", 0.0864, 0.3543, 0.6423], ["C", "2i", 0.0885, 0.8401, 0.6305], ["C", "2i", 0.0947, 0.6487, 0.3579], ["C", "2i", 0.1543, 0.2231, 0.4598], ["C", "2i", 0.1844, 0.601, 0.9986], ["C", "2i", 0.2074, 0.0897, 0.2763], ["C", "2i", 0.2086, 0.295, 0.5548], ["C", "2i", 0.2232, 0.4198, 0.0273], ["C", "2i", 0.2682, 0.1542, 0.3658], ["C", "2i", 0.2785, 0.6642, 0.9044], ["C", "2i", 0.3529, 0.3045, 0.9621], ["C", "2i", 0.3938, 0.3061, 0.5544], ["C", "2i", 0.4098, 0.5508, 0.8389], ["C", "2i", 0.4463, 0.3697, 0.8687], ["H", "2i", 0.0663, -0.0084, 0.1174], ["H", "2i", 0.0859, 0.691, 0.0507], ["H", "2i", 0.1203, 0.4088, 0.7163], ["H", "2i", 0.1543, 0.3693, 0.1025], ["H", "2i", 0.2261, 0.8398, 0.6254], ["H", "2i", 0.2975, 0.0382, 0.2041], ["H", "2i", 0.383, 0.1631, 0.9854], ["H", "2i", 0.4061, 0.1531, 0.3618], ["H", "2i", 0.4113, 0.3725, 0.6277], ["H", "2i", 0.4212, 0.379, 0.47], ["H", "2i", 0.4867, 0.6018, 0.7691], ["H", "2i", 0.4949, 0.1743, 0.5629], ["H", "2i", 0.4482, 0.719, 0.18], ["O", "2i", 0.1428, 0.7148, 0.4531], ["O", "2i", 0.2121, 0.5972, 0.2843], ["O", "2i", 0.212, 0.9699, 0.9819], ["O", "2i", 0.3577, 0.9294, 0.7824], ["N", "2i", 0.0272, 0.9736, 0.8159], ["S", "2i", 0.2318, 0.8939, 0.8714]], "relaxed_in": "r²SCAN+rVV10", "before_relaxation": {"source": "a measured one from the Crystallography Open Database", "space_group": "P-1", "cell": {"a": 8.04, "b": 8.193, "c": 11.656, "alpha": 83.25, "beta": 85.32, "gamma": 70.29}, "sites": [["C", "2i", 0.022, 0.1002, 0.2704], ["C", "2i", 0.0244, 0.7819, 0.5484], ["C", "2i", 0.0844, 0.3383, 0.6326], ["C", "2i", 0.0893, 0.8398, 0.6354], ["C", "2i", 0.0938, 0.6607, 0.3657], ["C", "2i", 0.1491, 0.2171, 0.4506], ["C", "2i", 0.1927, 0.6039, 0.9978], ["C", "2i", 0.1968, 0.0964, 0.2668], ["C", "2i", 0.2042, 0.2825, 0.5458], ["C", "2i", 0.2279, 0.4286, 0.0241], ["C", "2i", 0.2585, 0.1535, 0.3547], ["C", "2i", 0.2784, 0.661, 0.9037], ["C", "2i", 0.3474, 0.312, 0.9569], ["C", "2i", 0.3881, 0.2884, 0.545], ["C", "2i", 0.4009, 0.5469, 0.8365], ["C", "2i", 0.4337, 0.3706, 0.864], ["H", "2i", 0.0412, 0.0459, 0.1174], ["H", "2i", 0.1117, 0.683, 0.0433], ["H", "2i", 0.1196, 0.3783, 0.6948], ["H", "2i", 0.1703, 0.3883, 0.0878], ["H", "2i", 0.2057, 0.8386, 0.6311], ["H", "2i", 0.2722, 0.0547, 0.204], ["H", "2i", 0.3697, 0.1931, 0.9747], ["H", "2i", 0.3756, 0.15, 0.3508], ["H", "2i", 0.4009, 0.3405, 0.6119], ["H", "2i", 0.4104, 0.3563, 0.4763], ["H", "2i", 0.4605, 0.5874, 0.7739], ["H", "2i", 0.471, 0.1722, 0.5463], ["H", "2i", 0.4848, 0.7087, 0.1812], ["O", "2i", 0.1429, 0.7223, 0.4585], ["O", "2i", 0.2076, 0.6107, 0.2916], ["O", "2i", 0.2141, 0.9654, 0.9772], ["O", "2i", 0.3542, 0.9148, 0.783], ["N", "2i", 0.0329, 0.9637, 0.822], ["S", "2i", 0.2321, 0.8861, 0.8716]]}}, "measured": ["Measured at 298 K: a = 8.040 Å, b = 8.193 Å, c = 11.656 Å, α = 83.25°, β = 85.32° and γ = 70.29° (Yang et al., Acta Crystallographica E, 2007; COD 2211699). The relaxed volume is 6.4% smaller. In the measured cell, the relaxed fractional coordinates put every atom but H within 0.21 Å of its measured place, and every H within 0.43 Å. A measured place of H is often rough, above all where it was found with X-rays, which hardly see H and put it too near the atom that it is bonded to."], "notes_on_the_results": {"notes": ["DFT reaches this structure both by itself and after a learned potential has taken the relaxation's first steps. No distortion of lower symmetry was looked for, except any that an order of spins or orbitals brings, so the crystal may be unstable against one.", "Its volume ends 6% smaller than in the measured structure from which it began. The calculation leaves out thermal and zero-point expansion.", "The strongest bonds, judged by their lengths, form separate C₁₆H₁₃O₄NS groups, and the shortest contact between those is H–O at 1.85 Å. Between atoms other than H it is O–N at 2.86 Å.", "No moments survive from a start with parallel spins.", "The band gap is indirect, from the zone-boundary point k = (0.5, 0, 0) to the zone-boundary point k = (0, 0.5, 0.5). The least direct gap lies at a point near k = (0.22, −0.33, 0.09). Here k is in the reciprocal axes of the conventional cell."]}, "run_times": {"relaxation_and_ground_state": ["The learned potential PET-MAD, first guess at the structure, which DFT may not use (70 atoms): 66 s on 4 vCPUs (AMD EPYC).", "r²SCAN+rVV10 single point, 2 runs (70 atoms, spin-polarised): 20 s (18 k-points) and 26 s (12 k-points) on 16 vCPUs.", "r²SCAN+rVV10 relaxation, 6 runs (70 atoms): from 8 s (12 k-points, 3 steps) to 38 s (18 k-points, 12 steps) on 16 vCPUs, summing to 2.6 min.", "r²SCAN+rVV10 single point with band energies, 3 runs (70 atoms, 18 k-points): from 8 s (bands at 15 k-points) to 37 s (bands at 53 k-points) on 16 vCPUs, summing to 74 s.", "Together these used 79 vCPU-minutes."]}}